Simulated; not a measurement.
{"molecule": "ScMe3", "what": "The cross section and rate for the ionisation of trimethylscandium by electrons, with its polarisability, in the gas", "formula": "C3H9Sc", "ligands": {"Me": "methyl"}, "about": "Each species is calculated as one molecule in vacuum, in its lowest form found. Molecules are chosen to fill series, and some have never been made.", "series": ["The ions of MMe3, in the gas", "The ions of ScX3, in the gas", "The ions of ScMeₙ, in the gas", "The ions of ScMe₃₋ₙClₙ, in the gas", "The ions of ScMe₃₋ₙ(OH)ₙ, in the gas"], "method": {"structure": "The lowest form found of the neutral, a singlet, from starts that the learned potential OrbMol-v2 proposed. It was relaxed in ωB97X-D3(BJ), in PySCF.", "cross_section": "The binary-encounter-Bethe (BEB) model of Kim and Rudd (Phys. Rev. A 50, 3954), a formula with no fitted constant, on the binding and kinetic energies of Hartree–Fock orbitals from PySCF 2.15.1. Those are in def2-TZVP. The level with the largest share (99%) of the orbital that ωB97X-D3(BJ)'s ion lacks is moved to ωB97M-V's vertical ionisation energy, as is any that lies above that, and the others keep Hartree–Fock's energies, which are often too deep. The rates depend strongly on those levels, so they're rougher than the peak. It's the total over all the ions that a collision gives, but leaves out excitation followed by autoionisation. Orbitals of like energies are listed together. Atoms beyond Ne have that basis uncontracted, and SBKJC core potentials, after Huo and Kim (Chem. Phys. Lett. 319, 576). Ionisation from those cores is left out.", "on_G₀W₀'s_levels": "The same sum, on ωB97X-D3(BJ)'s orbitals in that basis, with their binding energies from PySCF's G₀W₀ (density-fitted, by analytic continuation), and with no level moved. Each estimates a band of the photoelectron spectrum, without spin–orbit coupling, though beyond about 20 eV a real band often breaks up into satellites. Levels that DFT puts deeper than 40 eV only keep DFT's energies, and are marked so. A level's make-up is Löwdin's, in the free atoms' orbitals.", "dipole_and_polarisability": "ωB97M-V without its VV10 term, in PySCF, with all electrons in x2c-TZVPPall and diffuse functions. The polarisability is the electronic part alone, from the dipole in small static fields."}, "checks_against_measurements": ["On 1 measured peak cross section of a transition metal's compound, BEB on Hartree–Fock's levels is off by 0.30 Å² (2.0%), but that is too few to judge. BEB on G₀W₀'s levels is off by 9.7%.", "The rates, and the cross sections away from the peak, aren't checked.", "On 23 measured first photoelectron bands of transition metals' compounds (mostly closed shells), G₀W₀ is off by a mean of 0.25 eV (2.6%) and at most 0.7 eV, which passes the limit of 5% that was set beforehand. Their deeper levels aren't checked.", "On 16 measured polarisabilities (of hydrides, halides, three metallocenes and OsO4), ωB97M-V is off by a mean of 0.31 Å³ (3.6%), which passes the limit of 6% that was set beforehand, as do its trends. It had no case like this one, so this counts as unchecked."], "vertical_ionisation_energy_eV": {"ωB97M-V": 8.94, "PBE0-D3(BJ)": 8.58, "r²SCAN-D4": 8.32, "B2GP-PLYP-D3(BJ)": 8.8, "CCSD(T)": 8.99}, "Hartree–Fock_orbitals_[binding_eV,kinetic_eV,electrons]": [[9.9, 34.3, 4, "moved to the ionisation energy"], [10.9, 27.0, 2], [14.0, 24.5, 8], [14.1, 24.2, 4], [24.1, 32.5, 6], [44.2, 57.1, 6], [71.9, 32.6, 2], [303.9, 435.9, 6]], "BEB_cross_section_Å²": {"10 eV": 0.353, "12 eV": 1.15, "15 eV": 2.76, "20 eV": 6.14, "30 eV": 10.3, "50 eV": 13.4, "70 eV": 13.9, "100 eV": 13.3, "200 eV": 10.3, "500 eV": 5.96, "1000 eV": 3.59}, "its_peak": {"eV": 68, "Å²": 13.9}, "BEB_rate_coefficient_for_Maxwellian_electrons_m³_per_s": {"kT = 2 eV": {"value": 5.7e-16, "with_the_methods'_highest_and_lowest_ionisation_energies": [5.6e-16, 8.1e-16]}, "kT = 3 eV": {"value": 4e-15, "with_the_methods'_highest_and_lowest_ionisation_energies": [3.9e-15, 5e-15]}, "kT = 5 eV": {"value": 2.3e-14, "with_the_methods'_highest_and_lowest_ionisation_energies": [2.3e-14, 2.6e-14]}, "kT = 10 eV": {"value": 1.1e-13, "with_the_methods'_highest_and_lowest_ionisation_energies": [1.1e-13, 1.2e-13]}}, "on_G₀W₀'s_levels": {"G₀W₀_levels_[binding_eV,kinetic_eV,electrons,make-up]": [[9.0, 37.8, 4, "75% C 2p"], [10.0, 28.6, 2, "72% C 2p"], [13.3, 25.2, 8, "57% C 2p, 39% H 1s"], [13.4, 24.8, 4, "56% C 2p, 37% H 1s"], [21.1, 33.3, 6, "51% C 2s, 41% H 1s"], [38.5, 56.3, 4, "98% Sc 3p"], [39.3, 56.9, 2, "100% Sc 3p"], [61.6, 32.3, 2, "97% Sc 3s", "DFT's"], [278.1, 435.5, 6, "99% C 1s", "DFT's"]], "BEB_cross_section_Å²": {"10 eV": 0.296, "12 eV": 1.2, "15 eV": 3.17, "20 eV": 6.7, "30 eV": 11.3, "50 eV": 14.5, "70 eV": 14.9, "100 eV": 14.3, "200 eV": 11.1, "500 eV": 6.37, "1000 eV": 3.84}, "its_peak": {"eV": 68, "Å²": 14.9}, "BEB_rate_coefficient_for_Maxwellian_electrons_m³_per_s": {"kT = 2 eV": 6.1e-16, "kT = 3 eV": 4.3e-15, "kT = 5 eV": 2.5e-14, "kT = 10 eV": 1.2e-13}, "agreement": "Its first level, at 9.03 eV, is 1% above ωB97M-V's vertical ionisation energy. Its peak is 8% above that on Hartree–Fock's levels, and its rate at kT = 3 eV is 8% above theirs."}, "in_ωB97M-V": {"dipole_moment_D": 0.47, "mean_polarisability_Å³": 11.9}, "atoms_in_ωB97X-D3(BJ)_Å": "Sc 0.000 0.000 0.000; C 1.758 -1.202 0.509; H 1.493 -2.039 1.187; H 2.559 -0.625 1.008; H 2.214 -1.672 -0.385; C -0.009 2.151 0.410; H 0.388 2.377 1.420; H -1.017 2.603 0.350; H 0.632 2.713 -0.298; C -1.832 -0.988 -0.682; H -2.714 -0.671 -0.092; H -1.781 -2.092 -0.622; H -2.068 -0.739 -1.736", "run_times": ["ωB97X-D3(BJ) relaxations of a neutral species, with its vibrations, and its single points in four functionals and with spin–orbit coupling, and its ions at that structure, its Hartree–Fock orbitals and its dipole in small fields, in PySCF (13 atoms): 447 s on 4 vCPUs (AMD EPYC).", "ωB97X-D3(BJ) single points of a neutral and its cation, with the neutral's Hartree–Fock orbitals and G0W0 levels, in PySCF (13 atoms): 69 s on 4 vCPUs (AMD EPYC)."]}